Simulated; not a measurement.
{"material": "amorphous Ho₀.₆Al₀.₄O₁.₅ on 3C-SiC", "family": "amorphous insulators on silicon, germanium and other cubic channels", "design": {"channel": "3C-SiC", "host": "Ho", "guest": "Al", "share": 0.4, "nitrogen": 0}, "what": "one cell of amorphous Ho₀.₆Al₀.₄O₁.₅", "formula": "Al17Ho25O63", "method": "Quenched from the melt with the learned potential PET-MAD, which also gave the vibrations, and relaxed with its cell in r²SCAN (our DFT code). The gap with vibrations is from one snapshot, so its difference from the gap at rest is noisy. A gap is at Γ. It passes over one filled level for every 20 anions, and up to as many empty ones that are spread over fewer than ten atoms. The optical permittivity is from r²SCAN in VASP.", "check_against_measurements": {"summary": "This method failed its check, against internal photoemission from one group on 12 channels and photoemission from seven groups on silicon. Between channels, a change in the insulator's conduction edge over the channel's valence edge was 0.68 eV off (root mean square), where 0.5 was allowed and predicting no change gives 0.70. A change of insulator was 0.69 eV off for electrons, against 0.64, and 0.87 for holes, against 0.92. Without silica, both were about twice as far off as predicting no change. Against internal photoemission, the conduction edges of insulators other than silica lay 0.5 eV too low on silicon, on average, and 0.5 eV too high on germanium. Barriers for holes were 0.7 eV too high on average, and Al₂O₃'s and HfO₂'s on silicon 0.9 to 2.3 eV too high. Nine of the alloy channels weren't compared, SiGe among them. The channel's gap, which the barrier for electrons subtracts, is unchecked, as are the density, the permittivity and the bonds.", "properties": {}}, "known_limit": "Where our DFT code holds a lanthanide's 4f shell in the core, it uses pslibrary's PAW files with an added f projector. That projector was set by agreement with VASP, so a repeat in VASP isn't wholly independent.", "caveats": ["The learned potential treated Ho as Y. DFT has Ho with its 4f shell in the core, so the edges leave out any 4f levels.", "By our own rule, a cell is partly crystallised if its cations' strongest Bragg peak is over half a perfect crystal's. Glassy ones have 0.15 to 0.4 of it, and some lie between.", "The hybrid's gaps of these glasses can miss those of real films by about 2 eV either way. Silica's is 9.9 eV against a measured 8.9 (Afanas'ev and Stesmans, 2000)."], "quench_ps": 13.8, "partly_crystallised": false, "density_g_cm3": 6.415, "optical_permittivity_zz": 3.257, "gap_ev": {"r2scan": 4.236, "hse06": 5.249, "dielectric_dependent_pbe0": 6.514, "dielectric_dependent_pbe0_with_vibrations": 6.309}, "cations": {"Al": {"anions_around": 4.235, "median_bond_angstrom": 1.774}, "Ho": {"anions_around": 6.48, "median_bond_angstrom": 2.289}}, "largest_force_left_ev_angstrom": 0.01, "structure_from_learned_potential": {"lattice_angstrom": [[11.405, 0.0, 0.0], [0.0, 11.405, 0.0], [0.0, 0.0, 11.405]], "sites_fractional": [["O", 0.9145, 0.9328, 0.9443], ["O", 0.9931, 0.7347, 0.6157], ["O", 0.6144, 0.1321, 0.5998], ["O", 0.2689, 0.4837, 0.0715], ["O", 0.327, 0.7473, 0.021], ["O", 0.313, 0.976, 0.9261], ["Ho", 0.3803, 0.7796, 0.837], ["Ho", 0.6841, 0.6247, 0.2649], ["Ho", 0.9115, 0.2875, 0.3015], ["O", 0.8388, 0.6163, 0.3928], ["Ho", 0.7972, 0.277, 0.7922], ["O", 0.551, 0.5491, 0.5974], ["O", 0.5615, 0.1849, 0.3673], ["Ho", 0.1435, 0.2021, 0.6937], ["Ho", 0.3277, 0.9971, 0.5547], ["O", 0.0309, 0.0261, 0.7573], ["Al", 0.8855, 0.9841, 0.8006], ["Ho", 0.3088, 0.457, 0.875], ["O", 0.6779, 0.3523, 0.6759], ["O", 0.7246, 0.0165, 0.1615], ["Al", 0.1721, 0.1975, 0.4215], ["Al", 0.4529, 0.7977, 0.0951], ["Ho", 0.9113, 0.6388, 0.7678], ["O", 0.8895, 0.4557, 0.8631], ["O", 0.1025, 0.2614, 0.3008], ["O", 0.442, 0.7127, 0.4552], ["Al", 0.0296, 0.411, 0.8121], ["O", 0.3022, 0.5381, 0.5243], ["O", 0.5384, 0.673, 0.1398], ["O", 0.3201, 0.1203, 0.7061], ["Al", 0.029, 0.8496, 0.2794], ["O", 0.8359, 0.6686, 0.1367], ["O", 0.295, 0.3508, 0.7165], ["O", 0.1998, 0.829, 0.7495], ["Ho", 0.044, 0.9207, 0.5844], ["O", 0.134, 0.3579, 0.9089], ["Al", 0.5542, 0.8127, 0.4623], ["O", 0.0442, 0.6973, 0.2754], ["O", 0.4294, 0.3353, 0.5236], ["Al", 0.4276, 0.2506, 0.3957], ["O", 0.6746, 0.5096, 0.0029], ["O", 0.2123, 0.844, 0.5125], ["O", 0.5644, 0.6969, 0.8088], ["Ho", 0.6562, 0.6951, 0.9718], ["Ho", 0.628, 0.0766, 0.999], ["Al", 0.909, 0.7902, 0.0404], ["Al", 0.393, 0.0386, 0.8126], ["O", 0.2827, 0.2144, 0.0915], ["O", 0.0759, 0.5386, 0.7408], ["O", 0.1681, 0.9081, 0.2499], ["Ho", 0.3048, 0.8037, 0.3454], ["O", 0.6319, 0.799, 0.5948], ["Al", 0.8295, 0.9797, 0.2953], ["Ho", 0.4963, 0.2743, 0.704], ["O", 0.4914, 0.3904, 0.8546], ["O", 0.7255, 0.0232, 0.4047], ["O", 0.767, 0.0794, 0.8297], ["O", 0.8175, 0.4585, 0.2457], ["O", 0.445, 0.9261, 0.7147], ["O", 0.9149, 0.1042, 0.2735], ["O", 0.0237, 0.5041, 0.1516], ["O", 0.3137, 0.6164, 0.7775], ["Ho", 0.1676, 0.6456, 0.1179], ["Al", 0.4514, 0.5634, 0.4828], ["O", 0.1319, 0.0864, 0.5299], ["O", 0.8299, 0.7289, 0.9139], ["O", 0.9391, 0.2755, 0.0983], ["O", 0.8347, 0.9123, 0.6731], ["Ho", 0.7083, 0.4543, 0.5194], ["O", 0.6995, 0.2728, 0.9642], ["Al", 0.9294, 0.5918, 0.2532], ["Ho", 0.8208, 0.7666, 0.5094], ["O", 0.5515, 0.5164, 0.3667], ["Ho", 0.1196, 0.9119, 0.9029], ["O", 0.552, 0.869, 0.9947], ["O", 0.4148, 0.8954, 0.2066], ["O", 0.667, 0.7934, 0.3591], ["Ho", 0.2763, 0.026, 0.1184], ["Ho", 0.4182, 0.5114, 0.2007], ["O", 0.383, 0.3322, 0.2757], ["O", 0.7776, 0.2824, 0.4504], ["Al", 0.2904, 0.3933, 0.5701], ["O", 0.3181, 0.1403, 0.407], ["Ho", 0.5642, 0.0109, 0.2788], ["O", 0.1075, 0.0488, 0.0397], ["O", 0.4993, 0.3698, 0.0883], ["O", 0.056, 0.7553, 0.0031], ["O", 0.4695, 0.9379, 0.44], ["O", 0.5251, 0.1122, 0.8365], ["Ho", 0.6384, 0.9794, 0.6981], ["Al", 0.682, 0.1608, 0.4631], ["Ho", 0.1355, 0.3348, 0.1072], ["Al", 0.6192, 0.6612, 0.6738], ["O", 0.9173, 0.8896, 0.1755], ["Al", 0.4188, 0.2549, 0.1441], ["Ho", 0.1872, 0.6672, 0.6406], ["O", 0.4891, 0.1175, 0.1299], ["O", 0.2978, 0.6428, 0.2581], ["O", 0.9359, 0.8928, 0.4023], ["Ho", 0.9323, 0.0786, 0.085], ["Al", 0.5915, 0.3857, 0.9698], ["O", 0.7666, 0.6135, 0.6441], ["Ho", 0.8502, 0.4455, 0.0546], ["O", 0.9788, 0.2903, 0.7294], ["O", 0.1711, 0.3101, 0.5277]]}, "structure_after_r2scan": {"lattice_angstrom": [[11.324, -0.148, 0.391], [-0.148, 11.286, 0.481], [0.391, 0.481, 11.358]], "sites_fractional": [["O", 0.9046, 0.9325, 0.953], ["O", 0.0014, 0.7291, 0.6193], ["O", 0.5892, 0.1043, 0.6036], ["O", 0.2517, 0.4942, 0.0798], ["O", 0.3575, 0.7238, 0.034], ["O", 0.3047, 0.9597, 0.9382], ["Ho", 0.3685, 0.7664, 0.8437], ["Ho", 0.6692, 0.6557, 0.2761], ["Ho", 0.9107, 0.2596, 0.3079], ["O", 0.813, 0.5897, 0.4112], ["Ho", 0.7956, 0.288, 0.7838], ["O", 0.5754, 0.5582, 0.5712], ["O", 0.5808, 0.2167, 0.3672], ["Ho", 0.1459, 0.201, 0.686], ["Ho", 0.3371, 0.9995, 0.5589], ["O", 0.0307, 0.0257, 0.7534], ["Al", 0.8812, 0.988, 0.8051], ["Ho", 0.3187, 0.4425, 0.8813], ["O", 0.6829, 0.3365, 0.6499], ["O", 0.6984, 0.0106, 0.1606], ["Al", 0.1916, 0.205, 0.4184], ["Al", 0.4673, 0.8199, 0.0809], ["Ho", 0.9186, 0.6343, 0.7815], ["O", 0.8914, 0.4475, 0.879], ["O", 0.1013, 0.2491, 0.3069], ["O", 0.505, 0.7244, 0.3998], ["Al", 0.0338, 0.403, 0.8246], ["O", 0.3234, 0.5594, 0.5266], ["O", 0.5583, 0.7012, 0.133], ["O", 0.3114, 0.1124, 0.7118], ["Al", 0.0213, 0.8414, 0.2889], ["O", 0.8303, 0.6537, 0.1538], ["O", 0.2956, 0.3496, 0.718], ["O", 0.1934, 0.8189, 0.7626], ["Ho", 0.0467, 0.9182, 0.5847], ["O", 0.1372, 0.3575, 0.9213], ["Al", 0.5918, 0.8501, 0.4464], ["O", 0.0217, 0.6843, 0.2942], ["O", 0.442, 0.3478, 0.519], ["Al", 0.4427, 0.2796, 0.3866], ["O", 0.6632, 0.5103, 0.0076], ["O", 0.2284, 0.8445, 0.5174], ["O", 0.5564, 0.7003, 0.8031], ["Ho", 0.6572, 0.6976, 0.9557], ["Ho", 0.6229, 0.0854, 0.9873], ["Al", 0.9071, 0.7836, 0.0551], ["Al", 0.3875, 0.0311, 0.8163], ["O", 0.2659, 0.2165, 0.1045], ["O", 0.0779, 0.5325, 0.7388], ["O", 0.1705, 0.8869, 0.2485], ["Ho", 0.3226, 0.8051, 0.3474], ["O", 0.6394, 0.8037, 0.5868], ["Al", 0.79, 0.9545, 0.2866], ["Ho", 0.5002, 0.2703, 0.6977], ["O", 0.5097, 0.4031, 0.8201], ["O", 0.6832, 0.0056, 0.4052], ["O", 0.7656, 0.0884, 0.8284], ["O", 0.8082, 0.4305, 0.2737], ["O", 0.4379, 0.9209, 0.7218], ["O", 0.8858, 0.0818, 0.2722], ["O", 0.012, 0.4992, 0.1673], ["O", 0.314, 0.6073, 0.7821], ["Ho", 0.16, 0.6466, 0.1448], ["Al", 0.4725, 0.5779, 0.4648], ["O", 0.1489, 0.0874, 0.5306], ["O", 0.8427, 0.7171, 0.9318], ["O", 0.9276, 0.2743, 0.1052], ["O", 0.8314, 0.9078, 0.6916], ["Ho", 0.6983, 0.4223, 0.4663], ["O", 0.6864, 0.2788, 0.9543], ["Al", 0.9111, 0.5717, 0.2718], ["Ho", 0.837, 0.7418, 0.518], ["O", 0.5497, 0.5073, 0.3466], ["Ho", 0.112, 0.9178, 0.9032], ["O", 0.565, 0.886, 0.9602], ["O", 0.4187, 0.9137, 0.1884], ["O", 0.7231, 0.8128, 0.3532], ["Ho", 0.2592, 0.0265, 0.115], ["Ho", 0.4176, 0.5387, 0.1703], ["O", 0.3933, 0.3521, 0.2601], ["O", 0.7914, 0.2429, 0.4632], ["Al", 0.3035, 0.4064, 0.5705], ["O", 0.3418, 0.1528, 0.3983], ["Ho", 0.5383, 0.0522, 0.2732], ["O", 0.0966, 0.0494, 0.0378], ["O", 0.4524, 0.3955, 0.0367], ["O", 0.0609, 0.7625, 0.0245], ["O", 0.4618, 0.9354, 0.4278], ["O", 0.511, 0.1163, 0.8402], ["Ho", 0.6339, 0.955, 0.7179], ["Al", 0.6726, 0.1424, 0.4711], ["Ho", 0.1233, 0.3426, 0.1134], ["Al", 0.6198, 0.6557, 0.6707], ["O", 0.9083, 0.8808, 0.185], ["Al", 0.4008, 0.2747, 0.132], ["Ho", 0.1944, 0.6689, 0.6476], ["O", 0.4901, 0.1527, 0.1164], ["O", 0.3, 0.6409, 0.2717], ["O", 0.955, 0.8847, 0.4239], ["Ho", 0.9192, 0.0775, 0.0843], ["Al", 0.585, 0.3955, 0.9485], ["O", 0.7699, 0.6265, 0.6828], ["Ho", 0.8361, 0.446, 0.0716], ["O", 0.9861, 0.2857, 0.7455], ["O", 0.1941, 0.3185, 0.5168]]}, "run_times": ["r²SCAN and HSE06 on the channel's crystal in our DFT code (8 atoms): 9 s on 16 vCPUs (AMD EPYC).", "melt, quench and vibrations of the glass with PET-MAD, 6 runs (105 atoms): 2,509 to 5,559 s each on 4 vCPUs (AMD EPYC).", "r²SCAN relaxation of the glass in our DFT code, 6 runs (105 atoms): 148 to 268 s each on 16 vCPUs (AMD EPYC, Intel Xeon).", "levels of the glass in our DFT code, once with HSE06 and twice with dielectric-dependent PBE0, 6 runs (105 atoms): 164 to 646 s each on 16 vCPUs (AMD EPYC, Intel Xeon).", "melt and quench of the insulator on the channel with PET-MAD, 10 runs (235 atoms): 558 to 3,200 s each on 16 vCPUs (AMD EPYC, Intel Xeon).", "r²SCAN relaxation of the stack in our DFT code, 10 runs (235 atoms): 97 to 312 s each on 16 vCPUs (AMD EPYC, Intel Xeon)."]}